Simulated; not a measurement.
{"formula": "SrWO4", "space_group": "I4_1/a", "property": "the electronic and static permittivities, Born charges and optical vibrations at Γ", "method": {"name": "the dielectric response, starting from the crystal as relaxed in r²SCAN0", "program": "our DFT code", "run_in": "r²SCAN0", "as_run": ["Our DFT code calculated the response to a field and the vibrations at Γ by perturbation theory in r²SCAN0, for the relaxed crystal. The force constants come from a coarser k-mesh than usual, and are corrected by the change that r²SCAN shows between the two."], "by_quantity": ["birefringence: r²SCAN0, of the electrons alone, at long wavelengths; in size", "refractive index: r²SCAN0, of the electrons alone, at long wavelengths"], "in_general": "Perturbation theory gives the electronic permittivity and, except in most magnets, the Born charges. Where it can't take the ground state's functional, another stands in. Harmonic vibrations give the ions' part. Against measurements, r²SCAN's electronic permittivity was typically 5% off (HSE06's 2%), at worst 31% high or 66% low, and the top frequency 3%. Across 120 crystals, r²SCAN's static permittivity was typically 4% off below 20, and 21% above. Our DFT code gives the electrons' response and force constants. A repeat uses VASP. Our own scripts take slopes where runs give only forces or Berry phases, impose symmetry and sum rules, find the modes, and apply Gonze and Lee's formulas."}, "notes": ["Our DFT code calculated the response to a field and the vibrations at Γ by perturbation theory in r²SCAN0, for the relaxed crystal. The force constants come from a coarser k-mesh than usual, and are corrected by the change that r²SCAN shows between the two."], "structure": {"origin_choice": 2, "cell": {"a": 5.411, "c": 11.87}, "sites": [["Sr", "4a", 0, 0.25, 0.125], ["W", "4b", 0, 0.25, 0.625], ["O", "16f", 0.1406, 0.016, 0.7074]], "relaxed_in": "r²SCAN0", "starting_structure": "a calculated one from the Materials Project"}, "values": {"electronic_permittivity": 3.14, "static_permittivity": 8.3, "refractive_index": 1.771, "birefringence": 0.005, "lowest_optical_vibration_at_Γ_in_cm⁻¹": 77, "highest_vibration_at_Γ_without_the_longitudinal_shift_in_cm⁻¹": 975, "highest_vibration_at_Γ_with_the_longitudinal_shift_in_cm⁻¹": 975}, "notes_on_the_results": {"notes": ["Electronic permittivity ε∞, with the ions held: 3.13 in the plane of a and b and 3.15 along c, with a mean of 3.14. Well below the gap and above the vibrations, the mean gives a refractive index of 1.771, and the birefringence is 0.005, with the higher index for a field along c.", "Born charges in e, as means over directions: Sr +2.78, W +4.48, O −1.82 (principal values −3.23, −1.17 and −1.05).", "Static permittivity, with the ions free and the cell held: 8.81 in the plane of a and b and 7.35 along c, with a mean of 8.32. Of the 5.19 that the ions add to the mean, 2.00 comes from the vibration at 138 cm⁻¹ (kinetic energy 74% O and 24% Sr), 0.75 from that at 156 cm⁻¹ (49% Sr, 29% O and 21% W) and 0.58 from that at 261 cm⁻¹ (90% O). The polar vibrations' mean frequency, weighted by what each adds and taken over inverse squares, is 173 cm⁻¹.", "Optical vibrations at Γ, without the longitudinal shift, run from 77 to 975 cm⁻¹, and number 33. The lowest one's kinetic energy is 79% W and 15% O, and the highest one's 100% O. With the field that a long polar wave brings, the polar vibrations reach 940 cm⁻¹ at most, so the highest frequency is still the 975 of one that isn't polar."]}, "run_times": {"this_calculation": ["Our DFT code, r²SCAN0 DFPT Γ-point phonons with their ground state (12 atoms, 32 k-points): 15 min on 16 vCPUs (Intel Xeon).", "Our DFT code, r²SCAN DFPT Γ-point phonons with their ground state, 2 runs (12 atoms): 15 s (32 k-points) and 26 s (75 k-points) on 16 vCPUs (Intel Xeon).", "Our DFT code, r²SCAN0 single point (12 atoms, 16 k-points): 16 s on 16 vCPUs (Intel Xeon).", "Our DFT code, r²SCAN0 DFPT permittivity and Born charges with their ground state (12 atoms, 16 k-points): 3.8 min on 16 vCPUs (Intel Xeon).", "Together these used 5.3 vCPU-hours."]}}